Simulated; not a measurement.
{"formula": "GdCoSi", "space_group": "P4/nmm", "property": "plasma frequency and Fermi velocity", "method": {"name": "r²SCAN", "program": "The DFT code and BoltzTraP2 26.3.1", "known_error": "In our tests on 28 metals, its plasma frequencies missed the measured ones by 13% in the median and were mostly too high, most of all in the magnets Fe and FeSn, at 1.7 and 2.6 times the measured."}, "notes": ["BoltzTraP2 interpolated the bands from 110 irreducible k-points. The sums over the Fermi surface are at 300 K, without spin–orbit coupling. The plasma frequency is Drude's, unscreened. All electrons are taken to have one mean free path λ, which isn't calculated. Correlations that make electrons heavier are left out.", "These are the figures of the magnetic order that is given, and can change much with that order.", "The remaining notes are on the crystal's structure and ground state.", "r²SCAN can choose the wrong magnetic order in a metal."], "values": {"plasma_frequency_eV": 2.85, "rms_fermi_velocity_1e5_m_per_s": 3.2, "resistivity_times_mean_free_path_1e-16_ohm_m2": 20.8, "lowest_plasma_frequency_eV": 1.92, "highest_plasma_frequency_eV": 3.21, "resistivity_times_mean_free_path_along_best_axis_1e-16_ohm_m2": 16.6, "resistivity_times_mean_free_path_along_worst_axis_1e-16_ohm_m2": 42.3}, "structure": {"origin_choice": 2, "cell": {"a": 3.897, "c": 6.926}, "sites": [["Gd", "2c", 0.25, 0.25, 0.3276], ["Co", "2a", 0.75, 0.25, 0], ["Si", "2c", 0.25, 0.25, 0.8231]], "relaxed_in": "r²SCAN", "starting_structure": "a calculated one from the Materials Project"}, "ground_state": {"method": "r²SCAN", "program": "dft", "energy_above_hull_meV_per_atom": 0, "magnetic_order": "antiferromagnetic"}, "notes_on_the_results": {"notes": ["The plasma frequency is 3.21 eV in the ab plane and 1.92 along c, with a root mean square of 2.85. On their own k-mesh, these sums have 0.53 states per eV and atom at the Fermi level.", "The resistivity times λ is 16.6 × 10⁻¹⁶ Ω m² in the ab plane and 42.3 along c, with a harmonic mean of 20.8."]}, "run_times": {"this_property": ["r²SCAN single point with band energies, 3 runs (12 atoms, 484 k-points, spin-polarised): from 24 s (bands at 56 k-points) to 43 s (bands at 320 k-points) on 16 vCPUs (AMD EPYC), summing to 1.7 min.", "BoltzTraP2, band interpolation and Boltzmann transport, 2 runs (12 atoms, 18 bands): 5 s (56 irreducible k-points) and 5 s (110 irreducible k-points) on 4 vCPUs (AMD EPYC).", "Together these used 28 vCPU-minutes."]}}